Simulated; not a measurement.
{"formula": "CuP2", "space_group": "Pna2_1", "property": "relaxed structure and formation energy", "method": {"name": "r²SCAN", "program": "dft", "known_error": "On compounds other than oxides and halides in our tests, it missed measured formation enthalpies by 0.06 eV per atom and volumes by 1.6% on average. Its competing phases and elements may have used any of our builds. Put on one zero, their energies agreed within 0.13 meV per atom in nine of ten, but about one magnetic run in fifty ended in another state."}, "notes": ["A learned potential took the relaxation's first steps, and DFT finished it. No distortion of lower symmetry was looked for, except any that an order of spins or orbitals brings, so the crystal may be unstable against one.", "The hull is built from a list of measured and predicted phases of these elements, in the same method. Most of those were relaxed by a learned potential and then loosely by DFT, which in a few left the potential's cell as it was.", "In our tests the cohesive energies of 22 transition metals missed by 0.4 eV per atom on average, and a compound carries its elements' errors in proportion.", "The states at the Fermi level are averaged over about 0.1 eV.", "A label such as P1 counts that element's sites, in the structure's order.", "The formation energy is relative to fcc Cu and black P (measured enthalpies usually start from red P or else from white P, which lies higher)."], "caution": "Some of these results are doubtful; see the notes after them.", "values": {"formation_energy_eV_per_atom": -0.078, "energy_above_hull_meV_per_atom": 92, "cohesive_energy_eV_per_atom": 3.63, "band_gap_eV": 0.0, "states_at_fermi_level_per_eV_per_atom": 0.34, "unenhanced_sommerfeld_coefficient_mJ_per_K2_per_mol_of_atoms": 0.81, "density_g_per_cm3": 3.91, "volume_Å3_per_atom": 17.74, "magnetic_order": "none", "dimensions_of_bonding": 3, "is_polar": true, "nearest_neighbours_Å": {"P–P": 2.18, "Cu–P": 2.25}, "neighbours": {"Cu": "4 P at 2.25 to 2.31 Å [CuP₄ tetrahedron, angles 100 to 129°]", "P1": "2 P at 2.18 and 2.19 Å and 2 Cu at 2.28 and 2.31 Å", "P2": "2 P at 2.18 and 2.19 Å and 2 Cu at 2.25 and 2.26 Å"}, "shortest_distances_of_other_pairs_Å": {"Cu–Cu": 3.56}, "lowest_mixture_of_other_formulas": [{"formula": "Cu2P7", "space_group": "C2/m", "share_of_atoms": 0.75, "formation_energy_eV_per_atom": -0.154, "structure_is_from": "the Materials Project"}, {"formula": "Cu2P", "space_group": "Fm-3m", "share_of_atoms": 0.25, "formation_energy_eV_per_atom": -0.123, "structure_is_from": "Alexandria"}], "energy_above_that_mixture_meV_per_atom": 69}, "measured": ["Measured on CuP2 (P21/c): band gap 1.55 eV (optical absorption edge at room temperature).", "Measured on CuP2 (P21/c): band gap 1.51 eV (optical absorption edge at room temperature).", "Measured on CuP2 (P21/c): density 4.2 g/cm³.", "Measured on CuP2 (phase not stated): density 4.2 g/cm³ (monoclinic crystals).", "Measured on CuP2 (P21/c): formation enthalpy -0.418 eV/atom (298 K).", "Measured on CuP2 (P21/c): formation enthalpy -29 kcal/mol (298 K).", "Measured on CuP2 (P21/c): volume 16.14 Å³/atom (diffraction)."], "structure": {"cell": {"a": 8.258, "b": 5.155, "c": 5.002}, "sites": [["Cu", "4a", 0.1457, 0.0791, 0], ["P", "4a", 0.0006, 0.2675, 0.3357], ["P", "4a", 0.1338, 0.395, 0.6891]], "relaxed_in": "r²SCAN", "before_relaxation": {"source": "a calculated one from the Open Quantum Materials Database", "space_group": "Pna2_1", "cell": {"a": 8.373, "b": 5.142, "c": 5.029}, "sites": [["Cu", "4a", 0.1495, 0.0792, 0], ["P", "4a", 0.0017, 0.2649, 0.3346], ["P", "4a", 0.131, 0.3961, 0.688]]}}, "notes_on_the_results": {"notes": ["Through its 4 P, Cu shares corners with 4 Cu (Cu–P–Cu 102 to 124°).", "The crystal lies 92 meV per atom above another structure of this formula, a measured one (COD 1541349) in space group P2_1/c. That structure has a formation energy of −0.169 eV per atom and 16.0 Å³ per atom, and is listed with 12 atoms in its primitive cell. On its own mesh of k-points, that structure's gap is 1.1 eV in r²SCAN.", "No lower state came from starting with parallel spins."]}, "run_times": {"relaxation_and_ground_state": ["The learned potential PET-MAD, first guess at the structure, which DFT may not use (12 atoms): 9 s on 4 vCPUs (AMD EPYC).", "r²SCAN single point, 5 runs (12 atoms): from 17 s (150 k-points, light settings) to 42 s (392 k-points) on 4 vCPUs (Intel Xeon), summing to 2.5 min.", "r²SCAN relaxation (12 atoms, 180 k-points, 6 steps): 15 s on 16 vCPUs (Intel Xeon).", "r²SCAN single point with band energies (12 atoms, 216 k-points, bands at 205 k-points): 24 s on 16 vCPUs (Intel Xeon).", "Together these used 21 vCPU-minutes."]}}